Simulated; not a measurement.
{"formula": "Zr2Pd2In", "space_group": "P4_2/mnm", "property": "electric field gradients and quadrupole couplings", "method": {"name": "r²SCAN", "program": "our DFT code", "known_error": "In our tests on 74 crystals, 83 quadrupole couplings of various elements lay typically 10% from the measured ones, and within 25% four times in five, though small ones can be far off."}, "notes": ["The gradients are for atoms at rest. Vzz is the tensor's principal value of largest size. A coupling is the size of eQVzz/h, for the isotope's tabulated quadrupole moment Q (Stone, IAEA, INDC(NDS)-0833, 2021). A site's number counts its element's sites in the structure's order.", "Spin–orbit coupling is left out, which can move the gradients at and beside In. In our tests it moved some heavy elements' by next to nothing, and Bi's in Bi₂Se₃ by over half.", "The gradient at Pd is what is left of large parts that cancel. In our repeats of gradients over 0.3 × 10²¹ V/m² that passed our other checks, our DFT code's and VASP's sizes differed by over a quarter at 3 of 36 sites of Pd and 12 of 55 of Pt."], "caution": "Some of these results are doubtful; see the notes after them.", "values": {"sites": {"Zr1": {"Vzz_1e21_V_per_m2": 5.12, "asymmetry": 0.58, "isotope": "91Zr", "quadrupole_coupling_size_MHz": 21.8, "highest_NQR_line_MHz": 6.18}, "Zr2": {"Vzz_1e21_V_per_m2": 6.68, "asymmetry": 0.92, "isotope": "91Zr", "quadrupole_coupling_size_MHz": 28.4, "highest_NQR_line_MHz": 7.62}, "Pd": {"Vzz_1e21_V_per_m2": 5.8, "asymmetry": 0.53, "isotope": "105Pd", "quadrupole_coupling_size_MHz": 92.5, "highest_NQR_line_MHz": 26.4}, "In": {"Vzz_1e21_V_per_m2": 10.0, "asymmetry": 0.0, "Vzz_axis": "along c", "isotope": "115In", "quadrupole_coupling_size_MHz": 187, "highest_NQR_line_MHz": 31.1}}}, "structure": {"cell": {"a": 7.483, "c": 6.877}, "sites": [["Zr", "4f", 0.1546, 0.1546, 0], ["Zr", "4g", 0.3145, 0.6855, 0], ["Pd", "8j", 0.3706, 0.3706, 0.2185], ["In", "4d", 0, 0.5, 0.25]], "relaxed_in": "r²SCAN", "starting_structure": "a calculated one from the Alexandria database"}, "ground_state": {"method": "r²SCAN", "program": "our DFT code", "energy_above_hull_meV_per_atom": 0, "magnetic_order": "none"}, "notes_on_the_results": {"notes": ["By Löwdin's projections, In's p orbital along the axis of Vzz holds 0.74 electrons, and the two across it 0.92 each on average. These counts move charge from anions to cations, so they compare only between sites with like neighbours, and to about 0.03 electron. In our tests an imbalance of under 0.2 electron followed the gradient poorly.", "At Zr1, Zr2 and Pd, a coarser mesh of k-points may change the gradient by up to a quarter, or by 0.04 × 10²¹ V/m² where it is small.", "Where the asymmetry is near 1, Vzz's sign and axis say little.", "The remaining notes are on the crystal's structure and ground state.", "Learned potentials relaxed some other structures of this formula and put them higher, and DFT didn't calculate them, so one may still be lower."]}, "run_times": {"this_property": ["Our DFT code, r²SCAN single point with electric field gradients, 2 runs (20 atoms): 14 s (250 k-points) and 25 s (490 k-points) on 16 vCPUs.", "Our DFT code, r²SCAN single point (20 atoms, 250 k-points): 14 s on 16 vCPUs (AMD EPYC).", "Together these used 14 vCPU-minutes."]}}